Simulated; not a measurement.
{"formula": "Ni4PdPt", "space_group": "Pmmm", "property": "Bader charges", "method": {"name": "r²SCAN, with Bader's analysis of the density", "program": "our DFT code", "known_error": "In our tests on over 100 crystals, our DFT code's and VASP's mean charges of an element differed by 0.01 e in the median, and by about 0.3 e at most, in perchlorates, where our DFT code's match a calculation with all the electrons."}, "notes": ["Sites are numbered by element in the order of the structure's list, and are given only where an element's atoms differ by 0.05 e or more.", "A Bader charge is not an oxidation state: in a salt it's usually smaller, and in an alloy it also counts how the atoms share the space.", "Our own script averages the atoms' charges, and gives any maximum of the density on a bond between two like atoms of a non-metal or metalloid to those atoms.", "Electrons between the atoms, as in an electride, count as an atom's unless the density has a maximum there.", "The values leave out spin–orbit coupling.", "The remaining notes are on the crystal's structure and ground state.", "r²SCAN can give a metal moments that are too large, or that the real one lacks, and can choose the wrong order."], "structure": {"cell": {"a": 2.645, "b": 3.558, "c": 7.806}, "sites": [["Ni", "2q", 0, 0, 0.3279], ["Ni", "2t", 0.5, 0.5, 0.1727], ["Pd", "1a", 0, 0, 0], ["Pt", "1h", 0.5, 0.5, 0.5]], "relaxed_in": "r²SCAN", "starting_structure": "a calculated one from the Alexandria database"}, "values": {"mean_charges_e": {"Ni": 0.22, "Pd": -0.32, "Pt": -0.55}, "charges_of_unlike_sites_e": {"Ni1": 0.25, "Ni2": 0.18}, "mean_basin_volumes_Å3": {"Ni": 10.6, "Pd": 14.8, "Pt": 16.3}}, "ground_state": {"method": "r²SCAN", "program": "our DFT code", "energy_above_hull_meV_per_atom": 44, "magnetic_order": "ferromagnetic"}, "run_times": {"this_property": ["Our DFT code, r²SCAN single point with Bader charges (6 atoms, 1,232 k-points, spin-polarised): 2.2 min on 4 vCPUs (AMD EPYC)."]}}